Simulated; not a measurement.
{"formula": "LaNi4Ga", "space_group": "Cmmm", "property": "electric field gradients and quadrupole couplings", "method": {"name": "r²SCAN", "program": "our DFT code", "known_error": "In our tests on 74 crystals, 83 quadrupole couplings of various elements lay typically 10% from the measured ones, and within 25% four times in five, though small ones can be far off."}, "notes": ["The gradients are for atoms at rest. Vzz is the tensor's principal value of largest size. A coupling is the size of eQVzz/h, for the isotope's tabulated quadrupole moment Q (Stone, IAEA, INDC(NDS)-0833, 2021). A site's number counts its element's sites in the structure's order."], "caution": "Some of these results are doubtful; see the notes after them.", "structure": {"cell": {"a": 5.12, "b": 8.486, "c": 4.022}, "sites": [["La", "2a", 0, 0, 0], ["Ni", "4f", 0.25, 0.25, 0.5], ["Ni", "4i", 0, 0.3296, 0], ["Ga", "2c", 0.5, 0, 0.5]], "relaxed_in": "r²SCAN", "starting_structure": "a guess, made by putting other elements into another crystal's structure, and relaxing or resizing it with learned potentials"}, "values": {"sites": {"La": {"Vzz_1e21_V_per_m2": 6.36, "asymmetry": 0.71, "isotope": "139La", "quadrupole_coupling_size_MHz": 31.7, "highest_NQR_line_MHz": 6.42}, "Ni1": {"Vzz_1e21_V_per_m2": 2.53, "asymmetry": 0.39, "isotope": "61Ni", "quadrupole_coupling_size_MHz": 9.9, "highest_NQR_line_MHz": 5.07}, "Ni2": {"Vzz_1e21_V_per_m2": 2.1, "asymmetry": 0.79, "isotope": "61Ni", "quadrupole_coupling_size_MHz": 8.24, "highest_NQR_line_MHz": 4.53}, "Ga": {"Vzz_1e21_V_per_m2": 5.9, "asymmetry": 0.9, "Vzz_axis": "along a", "isotope": "69Ga", "quadrupole_coupling_size_MHz": 24.4, "highest_NQR_line_MHz": 13.7}}}, "ground_state": {"method": "r²SCAN", "program": "our DFT code", "energy_above_hull_meV_per_atom": 0, "magnetic_order": "none"}, "notes_on_the_results": {"notes": ["By Löwdin's projections, Ga's p orbital along the axis of Vzz holds 0.82 electrons, and the two across it 0.94 each on average. These counts move charge from anions to cations, so they compare only between sites with like neighbours, and to about 0.03 electron. In our tests an imbalance of under 0.2 electron followed the gradient poorly.", "The gradient at Ni1 and Ni2 is less sure than the known error says. In our repeats of gradients over 0.3 × 10²¹ V/m² that passed our other checks, our DFT code's and VASP's sizes differed by over a quarter at 17 of 48 sites of Ni and 12 of 44 of Ir, against 4% of all others.", "At La, Ni1 and Ni2, a coarser mesh of k-points may change the gradient by up to a quarter, or by 0.04 × 10²¹ V/m² where it is small.", "Where the asymmetry is near 1, Vzz's sign and axis say little.", "The remaining notes are on the crystal's structure and ground state.", "Learned potentials relaxed some other structures of this formula and put them higher, and DFT didn't calculate them, so one may still be lower."]}, "run_times": {"this_property": ["Our DFT code, r²SCAN single point with electric field gradients (6 atoms, 4,608 k-points): 22 s on 16 vCPUs (AMD EPYC).", "Our DFT code, r²SCAN single point with electric field gradients (6 atoms, 2,048 k-points): 45 s on 4 vCPUs (AMD EPYC).", "Our DFT code, r²SCAN single point (6 atoms, 960 k-points): 26 s on 4 vCPUs (AMD EPYC).", "Together these used 11 vCPU-minutes."]}}